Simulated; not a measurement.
{"formula": "La3BiTe3", "space_group": "R-3", "property": "band gap under pressure", "method": {"name": "r²SCAN+rVV10, from cells of slightly less and more volume with the shape and atoms relaxed, at 0 K", "program": "dft", "known_error": "In our tests of r²SCAN on nine mostly stiff crystals without moments, the gap's dE/d ln V was on average 1.0 eV from the measured one and its dE/dP 7 meV per GPa, though a soft crystal's error per GPa can be many times that."}, "notes": ["The remaining notes are on the crystal's structure and ground state.", "The ground state's two gaps alone don't show whether spin–orbit coupling has inverted the bands.", "Without spin–orbit coupling, the gap in r²SCAN+rVV10 of a compound of Pb, Bi or Po can be far wider than the real one, as it is in PbTe and Bi₂Te₃.", "With spin–orbit coupling a gap in r²SCAN+rVV10 is usually too narrow, unless the bands are inverted, so it needn't be nearer the real one than the gap without."], "caution": "Some of these results are doubtful; see the notes after them.", "values": {"gap_slope_with_pressure_meV_per_GPa": -33.1, "gap_slope_with_log_volume_eV": 1.45, "least_direct_gap_slope_with_log_volume_eV": 1.65, "hydrostatic_bulk_modulus_GPa": 43.8}, "structure": {"cell": {"a": 9.545, "c": 19.481}, "sites": [["La", "18f", 0.0128, 0.3855, 0.4215], ["Bi", "6c", 0, 0, 0.1613], ["Te", "18f", 0.0094, 0.2748, 0.5916]], "relaxed_in": "r²SCAN+rVV10", "starting_structure": "a calculated one from the Alexandria database"}, "ground_state": {"method": "r²SCAN+rVV10", "program": "dft", "energy_above_hull_meV_per_atom": 106, "band_gap_eV": 0.66, "band_gap_with_spin_orbit_eV": 0.34, "magnetic_order": "none"}, "notes_on_the_results": {"notes": ["With 2% less and more volume (steps of 0.02 in ln V), and the shape and atoms relaxed, the pressure changes by +0.91 and −0.84 GPa, which is a bulk modulus of 43.8 GPa. Each 1% of volume changes a by 0.30% and c by 0.40%.", "The r²SCAN+rVV10 gap changes by −29 meV when squeezed and by +29 meV when stretched, so dE/d ln V is 1.45 eV and dE/dP is −33.1 meV per GPa.", "The least direct gap changes by −34 meV when squeezed and by +32 meV when stretched, so its dE/d ln V is 1.65 eV and its dE/dP is −37.7 meV per GPa.", "Spin–orbit coupling may invert the bands, and these values, which leave it out, could then be far off."]}, "run_times": {"this_property": ["r²SCAN+rVV10 relaxation in a fixed cell, 5 runs (14 atoms, 80 k-points): from 12 s (2 steps) to 24 s (4 steps) on 16 vCPUs (AMD EPYC), summing to 87 s.", "r²SCAN+rVV10 single point with band energies, 3 runs (14 atoms, 50 k-points, bands at 35 k-points): 13 to 17 s each on 16 vCPUs (AMD EPYC), summing to 44 s.", "Together these used 35 vCPU-minutes."]}}